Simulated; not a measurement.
{"molecule": "ZrCpCl3", "what": "The cross section and rate for the ionisation of trichloro(cyclopentadienyl)zirconium by electrons, with its polarisability, in the gas", "formula": "C5H5Cl3Zr", "ligands": {"Cp": "cyclopentadienyl"}, "about": "Each species is calculated as one molecule in vacuum, in its lowest form found. Molecules are chosen to fill series, and some have never been made.", "series": ["The ions of MCpCl3, in the gas", "The ions of ZrCl3X, in the gas", "The ions of ZrCpX3, in the gas", "The ions of ZrCp₄₋ₙClₙ, in the gas", "The ions of ZrCpClₙ, in the gas"], "method": {"structure": "The lowest form found of the neutral, a singlet, from starts that the learned potential OrbMol-v2 proposed. It was relaxed in ωB97X-D3(BJ), in PySCF.", "cross_section": "The binary-encounter-Bethe (BEB) model of Kim and Rudd (Phys. Rev. A 50, 3954), a formula with no fitted constant, on the binding and kinetic energies of Hartree–Fock orbitals from PySCF 2.15.1. Those are in def2-TZVP. The level with the largest share (99%) of the orbital that ωB97X-D3(BJ)'s ion lacks is moved to ωB97M-V's vertical ionisation energy, as is any that lies above that, and the others keep Hartree–Fock's energies, which are often too deep. The rates depend strongly on those levels, so they're rougher than the peak. It's the total over all the ions that a collision gives, but leaves out excitation followed by autoionisation. Orbitals of like energies are listed together. Atoms beyond Ne have that basis uncontracted, and SBKJC core potentials, after Huo and Kim (Chem. Phys. Lett. 319, 576). Ionisation from those cores is left out.", "on_G₀W₀'s_levels": "The same sum, on ωB97X-D3(BJ)'s orbitals in that basis, with their binding energies from PySCF's G₀W₀ (density-fitted, by analytic continuation), and with no level moved. Each estimates a band of the photoelectron spectrum, without spin–orbit coupling, though beyond about 20 eV a real band often breaks up into satellites. Levels that DFT puts deeper than 40 eV only keep DFT's energies, and are marked so. A level's make-up is Löwdin's, in the free atoms' orbitals.", "dipole_and_polarisability": "ωB97M-V without its VV10 term, in PySCF, with all electrons in x2c-TZVPPall and diffuse functions. The polarisability is the electronic part alone, from the dipole in small static fields."}, "checks_against_measurements": ["On 1 measured peak cross section of a transition metal's compound, BEB on Hartree–Fock's levels is off by 0.30 Å² (2.0%), but that is too few to judge. BEB on G₀W₀'s levels is off by 9.7%.", "The rates, and the cross sections away from the peak, aren't checked.", "On 23 measured first photoelectron bands of transition metals' compounds (mostly closed shells), G₀W₀ is off by a mean of 0.25 eV (2.6%) and at most 0.7 eV, which passes the limit of 5% that was set beforehand. Their deeper levels aren't checked.", "On 16 measured polarisabilities (of hydrides, halides, three metallocenes and OsO4), ωB97M-V is off by a mean of 0.31 Å³ (3.6%), which passes the limit of 6% that was set beforehand, as do its trends. It had no case like this one, so this counts as unchecked."], "vertical_ionisation_energy_eV": {"ωB97M-V": 9.82, "PBE0-D3(BJ)": 9.6, "r²SCAN-D4": 9.4, "B2GP-PLYP-D3(BJ)": 9.79}, "Hartree–Fock_orbitals_[binding_eV,kinetic_eV,electrons]": [[10.3, 29.9, 4, "moved to the ionisation energy"], [12.0, 23.6, 2], [12.5, 23.0, 4], [13.1, 21.9, 6], [13.6, 26.1, 6], [15.6, 36.7, 4], [16.0, 25.3, 2], [16.3, 34.2, 4], [20.5, 26.1, 2], [21.4, 36.0, 4], [27.5, 41.5, 4], [28.8, 16.0, 6], [33.2, 39.0, 2], [43.3, 40.3, 6], [70.6, 27.8, 2], [307.0, 435.9, 10]], "BEB_cross_section_Å²": {"10 eV": 0.0506, "12 eV": 0.64, "15 eV": 2.96, "20 eV": 8.14, "30 eV": 15.4, "50 eV": 21.3, "70 eV": 22.6, "100 eV": 22.0, "200 eV": 17.3, "500 eV": 10.1, "1000 eV": 6.11}, "its_peak": {"eV": 74, "Å²": 22.6}, "BEB_rate_coefficient_for_Maxwellian_electrons_m³_per_s": {"kT = 2 eV": {"value": 4.6e-16, "with_the_methods'_highest_and_lowest_ionisation_energies": [4.6e-16, 5.5e-16]}, "kT = 3 eV": {"value": 4.1e-15, "with_the_methods'_highest_and_lowest_ionisation_energies": [4.1e-15, 4.5e-15]}, "kT = 5 eV": {"value": 2.8e-14, "with_the_methods'_highest_and_lowest_ionisation_energies": [2.8e-14, 3e-14]}, "kT = 10 eV": {"value": 1.5e-13, "with_the_methods'_highest_and_lowest_ionisation_energies": [1.5e-13, 1.6e-13]}}, "on_G₀W₀'s_levels": {"G₀W₀_levels_[binding_eV,kinetic_eV,electrons,make-up]": [[9.9, 30.9, 4, "64% C 2p, 30% Cl 3p"], [11.2, 24.0, 2, "99% Cl 3p"], [11.7, 23.6, 4, "84% Cl 3p"], [12.2, 22.5, 6, "80% Cl 3p"], [12.6, 26.6, 6, "79% Cl 3p"], [14.2, 37.2, 4, "77% C 2p"], [14.4, 26.4, 2, "84% C 2p"], [14.8, 34.9, 4, "69% C 2p, 26% H 1s"], [18.5, 26.4, 2, "55% C 2p, 29% H 1s"], [19.0, 36.8, 4, "49% C 2p, 25% C 2s"], [23.6, 42.3, 4, "55% C 2s, 29% C 2p"], [24.0, 16.0, 6, "90% Cl 3s"], [28.0, 39.5, 2, "61% C 2s, 23% C 2p"], [38.0, 40.2, 6, "96% Zr 4p"], [62.2, 27.9, 2, "96% Zr 4s", "DFT's"], [280.9, 435.4, 10, "99% C 1s", "DFT's"]], "BEB_cross_section_Å²": {"10 eV": 0.0158, "12 eV": 0.737, "15 eV": 4.12, "20 eV": 10.2, "30 eV": 18.4, "50 eV": 24.8, "70 eV": 25.9, "100 eV": 25.0, "200 eV": 19.4, "500 eV": 11.2, "1000 eV": 6.77}, "its_peak": {"eV": 70, "Å²": 25.9}, "BEB_rate_coefficient_for_Maxwellian_electrons_m³_per_s": {"kT = 2 eV": 6e-16, "kT = 3 eV": 5.3e-15, "kT = 5 eV": 3.6e-14, "kT = 10 eV": 1.9e-13}, "agreement": "Its first level, at 9.94 eV, is 1% above ωB97M-V's vertical ionisation energy without its spin–orbit shift. Its peak is 15% above that on Hartree–Fock's levels, and its rate at kT = 3 eV is 29% above theirs."}, "in_ωB97M-V": {"dipole_moment_D": 4.26, "mean_polarisability_Å³": 19.5}, "atoms_in_ωB97X-D3(BJ)_Å": "Zr 0.000 0.000 0.000; C -0.489 -2.257 0.911; C -0.142 -2.425 -0.454; C 1.225 -2.071 -0.608; C 1.715 -1.666 0.656; C 0.654 -1.775 1.595; H -1.473 -2.428 1.347; H -0.812 -2.748 -1.252; H 1.783 -2.073 -1.543; H 2.720 -1.300 0.870; H 0.707 -1.509 2.651; Cl 0.235 0.570 -2.267; Cl 1.260 1.574 1.206; Cl -2.246 0.444 0.531", "run_times": ["ωB97X-D3(BJ) relaxations of a neutral species, with its vibrations, and its single points in four functionals and with spin–orbit coupling, and its ions at that structure, its Hartree–Fock orbitals and its dipole in small fields, in PySCF (14 atoms): 2,314 s on 8 vCPUs (AMD EPYC).", "ωB97X-D3(BJ) single points of a neutral and its cation, with the neutral's Hartree–Fock orbitals and G0W0 levels, in PySCF (14 atoms): 178 s on 8 vCPUs (Intel Xeon)."]}